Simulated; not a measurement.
{"formula": "BaGa4O7", "space_group": "Pmn2_1", "property": "relaxed structure and formation energy", "method": {"name": "r²SCAN", "program": "dft", "known_error": "On oxides and halides in our tests, it missed measured formation enthalpies by 0.07 eV per atom and volumes by 1% on average. Its competing phases and elements may have used one too. Put on one zero, their energies agreed within 0.13 meV per atom in nine of ten, but about one magnetic run in fifty ended in another state."}, "notes": ["A learned potential took the relaxation's first steps, and DFT finished it. No distortion of lower symmetry was looked for, except any that an order of spins or orbitals brings, so the crystal may be unstable against one.", "The hull is built from a list of measured and predicted phases of these elements, in the same method. Most of those were relaxed by a learned potential and then loosely by DFT, which in a few left the potential's cell as it was.", "A label such as Ga1 counts that element's sites, in the structure's order.", "The formation energy is relative to bcc Ba, α-Ga and O₂ molecules.", "The gap in r²SCAN is typically 20 to 30% too narrow, by our tests."], "structure": {"cell": {"a": 13.109, "b": 5.237, "c": 4.985}, "sites": [["Ba", "2a", 0, 0.1772, 0], ["Ga", "4b", 0.1172, 0.6782, 0.4955], ["Ga", "4b", 0.249, 0.1871, 0.4841], ["O", "2a", 0, 0.8244, 0.3799], ["O", "4b", 0.1265, 0.7232, 0.8597], ["O", "4b", 0.1282, 0.3399, 0.4109], ["O", "4b", 0.2319, 0.8505, 0.3551]], "relaxed_in": "r²SCAN", "before_relaxation": {"source": "a calculated one from the Alexandria database", "space_group": "Pmn2_1", "cell": {"a": 13.33, "b": 5.346, "c": 5.09}, "sites": [["Ba", "2a", 0, 0.1621, 0], ["Ga", "4b", 0.1182, 0.6739, 0.4824], ["Ga", "4b", 0.2491, 0.1834, 0.4674], ["O", "2a", 0, 0.8092, 0.363], ["O", "4b", 0.1267, 0.7352, 0.84], ["O", "4b", 0.1296, 0.3391, 0.3983], ["O", "4b", 0.2291, 0.8517, 0.3347]]}}, "values": {"formation_energy_eV_per_atom": -2.279, "energy_above_hull_meV_per_atom": 37, "cohesive_energy_eV_per_atom": 5.05, "band_gap_eV": 3.49, "gap_is_direct": true, "least_direct_gap_eV": 3.49, "density_g_per_cm3": 5.13, "volume_Å3_per_atom": 14.26, "magnetic_order": "none", "dimensions_of_bonding": 3, "is_polar": true, "nearest_neighbours_Å": {"Ga–O": 1.81, "Ba–O": 2.65}, "neighbours": {"Ba": "12 O (5 at 2.65 to 2.98 and 7 at 3.38 to 3.60 Å) [3 more O at 3.88 to 3.91 Å]", "Ga1 and Ga2": "4 O at 1.81 to 1.89 Å [GaO₄ tetrahedron, angles 103 to 127°]", "O1": "2 Ga at 1.81 Å (116° apart) and 1 Ba at 2.65 Å", "O2 and O3": "2 Ga at 1.81 to 1.83 Å (116 to 117° apart) and 2 Ba (1 at 2.78 to 2.98 and 1 at 3.38 to 3.49 Å)", "O4": "3 Ga (1 at 1.88 and 2 at 1.89 Å) and 1 Ba at 3.59 Å"}, "shortest_distances_of_other_pairs_Å": {"Ga–Ga": 3.07, "Ba–Ga": 3.8}, "lowest_mixture_of_other_formulas": [{"formula": "Ba2Ga6O11", "space_group": "Pnnm", "share_of_atoms": 0.704, "formation_energy_eV_per_atom": -2.368, "structure_is_from": "the Materials Project"}, {"formula": "BaGa12O19", "space_group": "P6_3mc", "share_of_atoms": 0.296, "formation_energy_eV_per_atom": -2.173, "structure_is_from": "the Materials Project"}], "energy_above_that_mixture_meV_per_atom": 31}, "notes_on_the_results": {"notes": ["Through its 12 O, Ba shares faces with 2 Ba, edges with 2 Ba and 8 Ga, and corners with 10 Ga. Through its 4 O, Ga1 shares edges with 2 Ba, and corners with 3 Ba and 5 Ga (Ga–O–Ga 114 to 117°). Through its 4 O, Ga2 shares edges with 2 Ba, and corners with 2 Ba and 6 Ga (Ga–O–Ga 114 to 117°).", "The crystal lies 37 meV per atom above another structure of this formula, one built by analogy with a form of BaFe₄O₇, in space group P6_3/m. That structure has a formation energy of −2.316 eV per atom and 12.8 Å³ per atom, and is listed with 24 atoms in its primitive cell. On its own mesh of k-points, that structure's gap is 3.8 eV in r²SCAN.", "No moments survive from a start with parallel spins.", "The band gap is direct, at Γ."]}, "run_times": {"relaxation_and_ground_state": ["The learned potential PET-MAD, first guess at the structure, which DFT may not use (24 atoms): 13 s on 4 vCPUs (Intel Xeon).", "r²SCAN single point, 2 runs (24 atoms): 33 s (100 k-points) and 35 s (32 k-points, spin-polarised) on 4 vCPUs (AMD EPYC).", "r²SCAN relaxation (24 atoms, 32 k-points, 5 steps): 10 s on 16 vCPUs (AMD EPYC).", "r²SCAN single point with band energies (24 atoms, 32 k-points, bands at 70 k-points): 18 s on 16 vCPUs (AMD EPYC).", "r²SCAN single point with band energies (24 atoms, 32 k-points, bands at 4 k-points): 22 s on 4 vCPUs (AMD EPYC).", "Together these used 14 vCPU-minutes."]}}